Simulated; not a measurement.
{"formula": "PtAgAu3", "space_group": "C2/c", "property": "Bader charges", "method": {"name": "r²SCAN, with Bader's analysis of the density", "program": "our DFT code", "known_error": "In our tests on over 100 crystals, our DFT code's and VASP's mean charges of an element differed by 0.01 e in the median, and by about 0.3 e at most, in perchlorates, where our DFT code's match a calculation with all the electrons."}, "notes": ["A Bader charge is not an oxidation state: in a salt it's usually smaller, and in an alloy it also counts how the atoms share the space.", "Our own script averages the atoms' charges, and gives any maximum of the density on a bond between two like atoms of a non-metal or metalloid to those atoms.", "Electrons between the atoms, as in an electride, count as an atom's unless the density has a maximum there.", "The values leave out spin–orbit coupling."], "structure": {"cell": {"a": 4.932, "b": 14.536, "c": 4.933, "beta": 106.46}, "sites": [["Pt", "4e", 0, 0.1483, 0.25], ["Ag", "4e", 0, 0.3478, 0.25], ["Au", "4e", 0, 0.5526, 0.25], ["Au", "4e", 0, 0.7513, 0.25], ["Au", "4e", 0, 0.9502, 0.25]], "relaxed_in": "r²SCAN", "starting_structure": "a calculated one from the Alexandria database"}, "values": {"mean_charges_e": {"Pt": -0.17, "Ag": 0.32, "Au": -0.05}, "mean_basin_volumes_Å3": {"Pt": 17.7, "Ag": 14.7, "Au": 17.4}}, "ground_state": {"method": "r²SCAN", "program": "our DFT code", "energy_above_hull_meV_per_atom": 26, "magnetic_order": "none"}, "run_times": {"this_property": ["Our DFT code, r²SCAN single point with Bader charges (10 atoms, 600 k-points): 31 s on 16 vCPUs (Intel Xeon)."]}}